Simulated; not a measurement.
{"formula": "Se", "space_group": "C2/m", "property": "band gap", "method": {"name": "HSE06, without phonons or spin–orbit coupling, but for the values that name the coupling", "program": "dft", "known_error": "In our tests on 27 semiconductors to which it gave under 1 eV, HSE06 missed the measured gap by 0.2 eV on average."}, "notes": ["HSE06's band edges were sought on its k-mesh, at points where the ground state's bands lie at or near their edges, and where its own levels pointed to a narrower gap. So a place that symmetry doesn't fix is usually taken from those bands, and is only rough.", "Coordinates of k are in the reciprocal axes of the conventional cell."], "values": {"band_gap_eV": 0.84, "gap_type": "indirect", "valence_top_at": "near k = (0.82, 0.19, 0.26)", "conduction_bottom_at": "near k = (0.4, 0, −0.2)", "least_direct_gap_eV": 1.14, "least_direct_gap_at": "zone-boundary point k = (1, 0, 0)", "band_gap_with_spin_orbit_eV": 0.81}, "measured": ["Measured on Se (P3121): band gap 1.74 eV.", "Measured on Se (trigonal): band gap 1.8 eV (300 K, direct).", "Measured on Se (P3121): band gap 1.75 eV (300 K).", "Measured on Se (P3221): smallest direct gap 1.95 eV (at an unstated temperature)."], "structure": {"cell": {"a": 8.136, "b": 3.72, "c": 5.059, "beta": 92.78}, "sites": [["Se", "2a", 0, 0, 0], ["Se", "4i", 0.395, 0, 0.3303]], "relaxed_in": "r²SCAN+rVV10", "starting_structure": "a calculated one from the Alexandria database"}, "ground_state": {"method": "r²SCAN+rVV10", "program": "dft", "energy_above_hull_meV_per_atom": 86, "band_gap_eV": 0.54, "magnetic_order": "none"}, "notes_on_the_results": {"notes": ["The gap with spin–orbit coupling is HSE06's, less the 0.03 eV that the coupling takes from the gap in r²SCAN on this structure.", "The remaining notes are on the crystal's structure and ground state.", "Another structure of this formula, a measured one (COD 9008579) in space group P3_221, whose strongest bonds, judged by their lengths, form chains, lies 86 meV per atom below the crystal."]}, "run_times": {"this_property": ["HSE06 single point with band energies (3 atoms, 243 k-points, bands at 11 k-points): 13 s on 16 vCPUs (AMD EPYC).", "r²SCAN single point, 2 runs (3 atoms): 4 s (120 k-points) and 6 s (480 k-points) on 4 vCPUs (AMD EPYC).", "r²SCAN single point with band energies, 5 runs (3 atoms, 288 k-points): from 5 s (bands at 15 k-points) to 12 s (bands at 469 k-points) on 4 vCPUs (AMD EPYC), summing to 36 s.", "r²SCAN+SOC single point with band energies (3 atoms, 240 k-points, with a search for the band edges over many further k-points): 7 s on 16 vCPUs (AMD EPYC).", "Together these used 8.4 vCPU-minutes.", "Of these, the runs added for a study of the band edges with spin–orbit coupling (methods run: r²SCAN, r²SCAN+SOC) used 4.9 vCPU-minutes.", "A calculation may also rest on runs that weren't added for it."]}}